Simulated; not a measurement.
{"formula": "LaAgIn6", "space_group": "Cmmm", "property": "plasma frequency and Fermi velocity", "method": {"name": "r²SCAN", "program": "The DFT code and BoltzTraP2 26.3.1", "known_error": "In our tests on 28 metals, its plasma frequencies missed the measured ones by 13% in the median and were mostly too high, most of all in the magnets Fe and FeSn, at 1.7 and 2.6 times the measured."}, "notes": ["BoltzTraP2 interpolated the bands from 8100 irreducible k-points. The sums over the Fermi surface are at 300 K, without spin–orbit coupling. The plasma frequency is Drude's, unscreened. All electrons are taken to have one mean free path λ, which isn't calculated. Correlations that make electrons heavier are left out."], "structure": {"cell": {"a": 7.716, "b": 11.065, "c": 4.846}, "sites": [["La", "2a", 0, 0, 0], ["Ag", "2b", 0.5, 0, 0], ["In", "4e", 0.25, 0.25, 0], ["In", "4h", 0.3038, 0, 0.5], ["In", "4j", 0, 0.2158, 0.5]], "relaxed_in": "r²SCAN", "starting_structure": "a calculated one from the Alexandria database"}, "values": {"plasma_frequency_eV": 4.81, "rms_fermi_velocity_1e5_m_per_s": 6.9, "resistivity_times_mean_free_path_1e-16_ohm_m2": 16.0, "lowest_plasma_frequency_eV": 4.47, "highest_plasma_frequency_eV": 5.01, "resistivity_times_mean_free_path_along_best_axis_1e-16_ohm_m2": 15.3, "resistivity_times_mean_free_path_along_worst_axis_1e-16_ohm_m2": 17.0}, "ground_state": {"method": "r²SCAN", "program": "dft", "energy_above_hull_meV_per_atom": 85, "magnetic_order": "none"}, "notes_on_the_results": {"notes": ["The plasma frequency is 5.01 eV along b, 4.94 along c and 4.47 along a, with a root mean square of 4.81. On their own k-mesh, these sums have 0.48 states per eV and atom at the Fermi level.", "The resistivity times λ is 15.3 × 10⁻¹⁶ Ω m² along b, 15.8 along c and 17.0 along a, with a harmonic mean of 16.0."]}, "run_times": {"this_property": ["r²SCAN single point with band energies (8 atoms, 200 k-points, bands at 64 k-points): 9 s on 4 vCPUs (AMD EPYC).", "r²SCAN single point with band energies, 14 runs (8 atoms, 200 k-points): from 10 s (bands at 168 k-points) to 70 s (bands at 2,025 k-points) on 16 vCPUs, summing to 6.8 min.", "BoltzTraP2, band interpolation and Boltzmann transport, 5 runs (8 atoms): from 5 s (5 bands, 64 irreducible k-points) to 51 s (6 bands, 3,009 irreducible k-points) on 4 vCPUs (Intel Xeon), summing to 83 s.", "BoltzTraP2, band interpolation and Boltzmann transport (8 atoms, 6 bands, 8,100 irreducible k-points): 3.9 min on 32 vCPUs (AMD EPYC).", "Together these used 4.0 vCPU-hours."]}}